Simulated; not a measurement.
{"formula": "Bi4Se3S3", "space_group": "Pmc2_1", "property": "dielectric response", "method": {"name": "r²SCAN perturbation theory for the field, and r²SCAN+rVV10 finite displacements for the vibrations, at 0 K", "program": "dft", "known_error": "In our tests of r²SCAN on salts of Pb or Bi, without spin–orbit coupling, the static permittivity was typically 17% from the measured one and up to 68% (12 crystals), and the electronic permittivity was typically 26% too low where it was over 10 (6 crystals)."}, "notes": ["r²SCAN can greatly overstate the polar distortion of a salt of Pb or Bi, and the frequencies and the static permittivity may then be well off.", "The indices and the reflectance, at normal incidence, hold well below the gap and above the vibrations, and the polarisability is by Clausius and Mossotti's relation. A single permittivity is a mean over directions, and the single index and the reflectance follow from the mean electronic permittivity. The principal indices are listed lowest first, and the birefringence is their spread.", "Tensors have x along a and y in the plane of a and b, and a Born tensor is that of the atom at its site's listed position, with a row for each direction of the field. An element's sites are numbered in the structure's order.", "The listed frequencies are harmonic, at Γ and transverse, with each degenerate set given once. Stability away from Γ wasn't calculated.", "The static permittivity is for a cell that keeps its shape, so it leaves out any part from a piezoelectric strain.", "The remaining notes are on the crystal's structure and ground state.", "Without spin–orbit coupling, the gap in r²SCAN+rVV10 of a compound of Pb, Bi or Po can be far wider than the real one, as it is in PbTe and Bi₂Te₃.", "With spin–orbit coupling a gap in r²SCAN+rVV10 is usually too narrow, so it needn't be nearer the real one than the gap without."], "caution": "Some of these results are doubtful; see the notes after them.", "values": {"static_permittivity": 70.7, "electronic_permittivity": 13.6, "ionic_permittivity": 57.1, "refractive_index": 3.69, "principal_refractive_indices": [3.287, 3.856, 3.89], "birefringence": 0.603, "reflectance_below_the_gap": 0.329, "electronic_polarisability_Å3_per_formula_unit": 51.3, "static_permittivity_tensor": [[89.4, 0, 0], [0, 103, 0], [0, 0, 19.7]], "electronic_permittivity_tensor": [[15.1, 0, 0], [0, 14.9, 0], [0, 0, 10.8]], "born_charges_e": [{"site": "Bi1", "mean": 5.64, "tensor": [[5.69, 0, 0], [0, 7.12, -1.54], [0, -0.65, 4.1]]}, {"site": "Bi2", "mean": 4.86, "tensor": [[6.78, 0, 0], [0, 4.47, -0.15], [0, -0.12, 3.32]]}, {"site": "Bi3", "mean": 4.77, "tensor": [[6.49, 0, 0], [0, 4.44, -0.26], [0, -0.41, 3.4]]}, {"site": "Bi4", "mean": 5.62, "tensor": [[6.09, 0, 0], [0, 7.63, -1.22], [0, -0.22, 3.14]]}, {"site": "Se1", "mean": -3.11, "tensor": [[-3.49, 0, 0], [0, -3.01, -1.1], [0, -0.26, -2.83]]}, {"site": "Se2", "mean": -3.44, "tensor": [[-4.01, 0, 0], [0, -4.2, 1.07], [0, 0.89, -2.1]]}, {"site": "Se3", "mean": -3.35, "tensor": [[-3.8, 0, 0], [0, -4.02, 0.87], [0, 0.78, -2.22]]}, {"site": "S1", "mean": -3.94, "tensor": [[-4.94, 0, 0], [0, -4.62, -0.51], [0, -0.24, -2.27]]}, {"site": "S2", "mean": -3.77, "tensor": [[-4.77, 0, 0], [0, -4.39, -0.25], [0, -0.35, -2.15]]}, {"site": "S3", "mean": -3.28, "tensor": [[-4.03, 0, 0], [0, -3.42, -1.26], [0, -0.17, -2.39]]}], "infrared_active_frequencies_cm-1": [27, 32, 33, 39, 42, 46, 50, 52, 52, 54, 66, 68, 71, 72, 79, 80, 93, 95, 101, 111, 114, 125, 126, 136, 141, 151, 152, 153, 169, 174, 175, 179, 184, 186, 189, 190, 192, 200, 209, 224, 225, 234, 243, 249, 254, 262, 280], "permittivity_that_each_adds": [0.53, 0.74, 1.58, 0.01, 0.02, 2.59, 10.8, 0.33, 0.02, 0.43, 0.02, 9.56, 0.0, 0.04, 0.31, 17.8, 0.72, 0.01, 6.24, 0.14, 0.04, 0.01, 0.08, 0.13, 0.54, 0.12, 0.02, 0.08, 0.88, 0.01, 0.07, 0.01, 0.01, 2.2, 0.05, 0.11, 0.03, 0.02, 0.0, 0.39, 0.13, 0.02, 0.01, 0.02, 0.12, 0.11, 0.01], "other_optical_frequencies_cm-1": [17, 36, 46, 52, 88, 114, 135, 188, 197, 210], "highest_polar_longitudinal_frequency_cm-1": 280}, "structure": {"cell": {"a": 4.062, "b": 11.312, "c": 11.572}, "sites": [["Bi", "2a", 0, 0.0877, 0], ["Bi", "2a", 0, 0.2911, 0.3265], ["Bi", "2b", 0.5, 0.2114, 0.6505], ["Bi", "2b", 0.5, 0.4215, 0.9702], ["Se", "2a", 0, 0.0469, 0.7099], ["Se", "2a", 0, 0.3846, 0.5433], ["Se", "2b", 0.5, 0.1177, 0.4337], ["S", "2a", 0, 0.3075, 0.8651], ["S", "2b", 0.5, 0.1991, 0.1063], ["S", "2b", 0.5, 0.4456, 0.2738]], "relaxed_in": "r²SCAN+rVV10", "starting_structure": "a calculated one from the Materials Project"}, "ground_state": {"method": "r²SCAN+rVV10", "program": "dft", "energy_above_hull_meV_per_atom": 11, "magnetic_order": "none"}, "notes_on_the_results": {"notes": ["Light that passes straight through the layers has indices of 3.856 and 3.890, which differ by 0.034. The least direct gap is only 1.38 eV in r²SCAN+rVV10, whose gaps are usually too narrow, and spin–orbit coupling is left out, so the electronic permittivity and the figures that follow from it may be far off.", "For a field straight across the layers the static permittivity is 19.7. Of the 57.1 that the ions add to the mean permittivity, 17.8 comes from the vibration at 80 cm⁻¹ (kinetic energy 67% Se and 27% Bi), 10.8 from that at 50 cm⁻¹ (72% Bi and 20% Se) and 9.56 from that at 68 cm⁻¹ (71% Bi and 20% Se). The lowest vibration that adds 0.1 or more is at 27 cm⁻¹ (89% Bi), and adds 0.53. The polar vibrations' mean frequency, weighted by what each adds and taken over inverse squares, is 62 cm⁻¹.", "The lowest optical vibration's kinetic energy is 77% Bi and 16% Se, and the highest one's 91% S.", "The lowest frequency is too near zero to tell whether the crystal would distort, since for such a vibration a real one under 20 cm⁻¹ can't be told from an imaginary one."]}, "run_times": {"this_property": ["r²SCAN+rVV10 finite-difference Γ-point phonons with their ground state (20 atoms, 40 k-points): 4.7 min on 16 vCPUs (AMD EPYC).", "r²SCAN DFPT permittivity and Born charges with their ground state (20 atoms, 40 k-points, further k-points of its own for the field's response): 3.5 min on 16 vCPUs (AMD EPYC).", "Together these used 2.2 vCPU-hours."]}}